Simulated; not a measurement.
{"formula": "RbTeSe", "space_group": "C2", "property": "electric field gradients and quadrupole couplings", "method": {"name": "r²SCAN+rVV10", "program": "dft", "known_error": "In our tests on 74 crystals, 83 quadrupole couplings of various elements lay typically 10% from the measured ones, and within 25% four times in five, though small ones can be far off."}, "notes": ["The gradients are for atoms at rest. Vzz is the tensor's principal value of largest size. A coupling is the size of eQVzz/h, for the isotope's tabulated quadrupole moment Q (Stone, IAEA, INDC(NDS)-0833, 2021). A site's number counts its element's sites in the structure's order.", "Spin–orbit coupling is left out, which can move the gradients at and beside Te. In our tests it moved some heavy elements' by next to nothing, and Bi's in Bi₂Se₃ by over half.", "The remaining notes are on the crystal's structure and ground state.", "Without spin–orbit coupling, a narrow gap in r²SCAN+rVV10 of a compound of Sb, Te, Hg or Tl can be too wide as well as too narrow."], "values": {"sites": {"Rb1": {"Vzz_1e21_V_per_m2": 1.77, "asymmetry": 0.06, "Vzz_axis": "at 71° to its shortest bond (to Se)", "isotope": "87Rb", "quadrupole_coupling_size_MHz": 5.73, "highest_NQR_line_MHz": 2.86}, "Rb2": {"Vzz_1e21_V_per_m2": 4.28, "asymmetry": 0.32, "Vzz_axis": "at 70° to its shortest bond (to Se)", "isotope": "87Rb", "quadrupole_coupling_size_MHz": 13.8, "highest_NQR_line_MHz": 7.03}, "Te": {"Vzz_1e21_V_per_m2": -81.4, "asymmetry": 0.27}, "Se": {"Vzz_1e21_V_per_m2": 51.2, "asymmetry": 0.27}}}, "structure": {"cell": {"a": 8.397, "b": 7.547, "c": 7.651, "beta": 106.96}, "sites": [["Rb", "2a", 0, 0, 0], ["Rb", "2b", 0, 0.157, 0.5], ["Te", "4c", 0.0613, 0.5259, 0.1898], ["Se", "4c", 0.2131, 0.7881, 0.7191]], "relaxed_in": "r²SCAN+rVV10", "starting_structure": "a calculated one from the Alexandria database"}, "ground_state": {"method": "r²SCAN+rVV10", "program": "dft", "energy_above_hull_meV_per_atom": 73, "magnetic_order": "none"}, "notes_on_the_results": {"notes": ["The remaining notes are on the crystal's structure and ground state.", "The crystal's relaxation began in space group P1 with 6 atoms in the primitive cell, and ended within 0.03 Å of the higher symmetry of space group C2."]}, "run_times": {"this_property": ["r²SCAN+rVV10 single point with electric field gradients (6 atoms, 196 k-points): 19 s on 16 vCPUs (Intel Xeon)."]}}